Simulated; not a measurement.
{"formula": "Ti2Cu4Zn3", "space_group": "P-3m1", "property": "plasma frequency and Fermi velocity", "method": {"name": "r²SCAN", "program": "The DFT code and BoltzTraP2 26.3.1", "known_error": "In our tests on 28 metals, its plasma frequencies missed the measured ones by 13% in the median and were mostly too high, most of all in the magnets Fe and FeSn, at 1.7 and 2.6 times the measured."}, "notes": ["BoltzTraP2 interpolated the bands from 202 irreducible k-points. The sums over the Fermi surface are at 300 K, without spin–orbit coupling. The plasma frequency is Drude's, unscreened. All electrons are taken to have one mean free path λ, which isn't calculated. Correlations that make electrons heavier are left out."], "values": {"plasma_frequency_eV": 3.34, "rms_fermi_velocity_1e5_m_per_s": 3.82, "resistivity_times_mean_free_path_1e-16_ohm_m2": 17.6, "lowest_plasma_frequency_eV": 3.3, "highest_plasma_frequency_eV": 3.36, "resistivity_times_mean_free_path_along_best_axis_1e-16_ohm_m2": 17.2, "resistivity_times_mean_free_path_along_worst_axis_1e-16_ohm_m2": 18.6}, "structure": {"cell": {"a": 4.194, "c": 7.82}, "sites": [["Ti", "2d", "1/3", "2/3", 0.2166], ["Cu", "2c", 0, 0, 0.3443], ["Cu", "2d", "1/3", "2/3", 0.8942], ["Zn", "1a", 0, 0, 0], ["Zn", "2d", "1/3", "2/3", 0.5718]], "relaxed_in": "r²SCAN", "starting_structure": "a calculated one from the Alexandria database"}, "ground_state": {"method": "r²SCAN", "program": "dft", "energy_above_hull_meV_per_atom": 48, "magnetic_order": "none"}, "notes_on_the_results": {"notes": ["The plasma frequency is 3.36 eV in the ab plane and 3.30 along c, with a root mean square of 3.34. On their own k-mesh, these sums have 0.39 states per eV and atom at the Fermi level.", "The resistivity times λ is 17.2 × 10⁻¹⁶ Ω m² in the ab plane and 18.6 along c, with a harmonic mean of 17.6."]}, "run_times": {"this_property": ["r²SCAN single point with band energies (9 atoms, 450 k-points, bands at 84 k-points): 13 s on 4 vCPUs (AMD EPYC).", "r²SCAN single point with band energies, 2 runs (9 atoms, 450 k-points): 8 s (bands at 202 k-points) and 10 s (bands at 320 k-points) on 16 vCPUs (AMD EPYC).", "BoltzTraP2, band interpolation and Boltzmann transport, 2 runs (9 atoms, 5 bands): 3 s (84 irreducible k-points) and 3 s (202 irreducible k-points) on 4 vCPUs (AMD EPYC).", "Together these used 6.1 vCPU-minutes."]}}